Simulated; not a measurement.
{"property": "capture of carriers at a defect's level", "host": "germanium", "formula": "Ge", "space_group": "Fd-3m", "defect": "S on a site of Ge next to Sn on a site of Ge", "symbol": "S_Ge–Sn_Ge", "level": "(+2/+1)", "series": ["Capture at the levels of S_Ge–Sn_Ge in germanium", "Capture at the (+2/+1) level of S_Ge in germanium, alone and with a neighbouring defect", "Capture at the (+2/+1) level of Sn_Ge in germanium, alone and with a neighbouring defect"], "method": "Every value is calculated by DFT, and not measured, in our plane-wave PAW DFT code. Each is under its method's name: the screened hybrid HSE06; DD-r²SCAN, which is r²SCAN with a share of 1/ε∞ = 0.065 of unscreened exact exchange; the middle-range hybrid HISS; or plain r²SCAN, whose gap is too narrow. The cell has 216 sites, on the measured lattice (at 298 K, doi:10.1107/S0021889875010965), with a shifted 2×2×2 k-mesh and smooth cutoffs centred on 360 eV (HSE06 and HISS) and 390 eV (DD-r²SCAN and r²SCAN). The defect's runs and the band edges take large frozen cores for Ge. Each charge's start came from a search of many sites, shapes and spins in r²SCAN and HSE06, on an earlier build. HSE06 relaxed those starts. To find two states that a downhill path joins, one charge's structure is then given the other charge and relaxed. Each method relaxed both states at those spins, and followed each along the line through the minima, with closed shells kept unpolarised. Lower electronic states were searched for at both minima's structures, and not at the other points. The points take a looser SCF tolerance than the default, which moved a test's energy by under 0.2 meV. Where the carrier leaves its orbital on the defect, the difference of the two curves is extended as a straight line. Levels have Kumagai and Oba's correction (Phys. Rev. B 89, 195205), and count from that method's own band edges. Cross-sections follow Alkauskas, Yan and Van de Walle (Phys. Rev. B 90, 075202), on each method's anharmonic curves. All take HSE06's electron–phonon coupling with the bands within 26 meV of the edge, uncorrected for the cell's charge, and a point charge's Sommerfeld factor at HSE06's harmonic mean mass. That analysis is by our own code. There is no spin–orbit coupling, dispersion term, vibrational entropy or narrowing of the gap by vibrations.", "lab_check": {"result": "This kind missed most of the marks that were set before it was compared with measurements. Only its levels passed. The figures are HSE06's, mostly for Si, Ge and GaN, and no gate oxide or silicon nitride was checked.", "levels": "Passed in HSE06 and DD-r²SCAN, and missed in the other two. 55 of 57 were found, and missed by 0.13 eV on average (10% of the gap), and by up to 0.67. DD-r²SCAN's missed by 0.13, HISS's by 0.18 and r²SCAN's by 0.28. Differences within a host missed by 0.14 eV, which is 90% of their mean size, though those over 0.2 eV had the right sign in 93% of pairs. The only three in oxides (Ga₂O₃ and ZnO) were all about 0.4 eV too shallow (34 to 71% of their depth). HSE06's gaps of GaN and AlN are 8% too narrow, and the other hybrids' 5 to 16% too wide. Oxides' gaps may be further off.", "relaxation_energies": "Missed. 20 were too large by 0.17 eV on average (53% of the measured mean), as an offset and not a factor, and the other hybrids' were larger still. In GaN about 0.07 eV of that comes from how the measured ones are defined. Changes within a host were good to 28%, and those over 0.1 eV had the right sign in 96% of pairs. Ten phonon energies were 37% too low, largely as they leave out the ions beyond the cell.", "light": "Missed. All 16 energies were too low, by 0.45 eV on average (17%; DD-r²SCAN's missed by 12% and HISS's by 11%) and by up to 1.3 in ZnO, though changes over 0.2 eV within a host all had the right sign. Ten widths in GaN were within 11% on average, but their order was unreliable.", "cross_sections": "Missed badly. 30 of 44 got a value. The 16 that release under three times their relaxation energy were off by a median factor of 10, and by up to 10⁵. The other 14 were off by a median factor of about 6,000, and by up to 10¹⁰ or more, nearly all too low, as were all 7 at attractive centres.", "barriers": "Missed. The cross-sections' own had a value for only 11, which missed by 0.02 eV on average, or as much as their size. Of the 16 classical barriers on the curves, 8 were under 0.1 eV, and the rest were 0.12 to 2.3 eV. So a high barrier or a small cross-section here doesn't show that the real capture is slow."}, "known_error": "A random sample, of 69 levels of 25 defects, was repeated in HSE06 in a cell about twice as large, at one k-point. In gaps over 2 eV the levels moved by 0.3% of the gap on average, the relaxation energies by 1.5% of their mean and the barriers by 5% of theirs. In narrower gaps those were 1.3%, 7% and 27%, the last mostly in a few cases. Cross-sections typically moved under twofold, but at worst by over 10⁵ (in Ge). By the later, fuller set of those repeats, about one in nine distances between the minima, and one in seven Huang–Rhys factors, moved by 10% or more. Searching 26 crossings in all coordinates changed their barriers by about 20% of their mean, and lowered 5 by over 0.1 eV. In a small cell, VASP's HSE06 repeated 172 sums of the two relaxation energies to 0.3% of their mean in the wider gaps, and to 0.5% in the narrower. In one more it ended in another electronic state, and was 55% higher. A barrier that rests on an extended curve is rough. Searching 61 defects again, with three times the random moves, found a lower state at 7 of their 183 stable charges (4%).", "definitions": "Q is the mass-weighted distance along the straight line from the higher charge's minimum (x = 0) to the lower's (x = 1). A charge's relaxation energy is its energy at the other's structure above its own minimum. Its phonon energy is from the cell's curvature along Q about that minimum, and its Huang–Rhys factor counts the phonons in its relaxation. A barrier on the curves is the least classical energy at which the two states meet, with the carrier at its band's edge. Tunnelling or a crossing off the line can make a real activation energy far lower, and a repulsive centre's field adds to it. Marcus's is (released − λ)²/4λ, for the mean relaxation energy λ, where the two are within twofold. A capture is inverted if it releases more than the final charge's relaxation energy. Light's energies are vertical ones, between the level and that band's edge. They're given where they lie in the gap and both charges keep the carrier on the defect, and don't show that it glows. A width is at half height, for a Gaussian. It takes one vibration along the line for all those in the cell, and so is narrower than they would give wherever soft and stiff ones both take part. A cross-section is for direct capture by many phonons alone, into one final structure, and is the coefficient over √(3kT/m), with the density-of-states mass. It leaves out capture through excited or hydrogen-like states, other vibrations, Auger capture and light, so a real one can be far larger. The carrier is taken to be in its band, though many oxides trap holes by themselves. A host's atom between the sites, with an empty site beside it, has sometimes just swung aside by about 1 Å, with its bonds whole. A small v is a vacancy.", "notes_with_values_in_HSE06_unless_they_name_another_method": ["Some of these results are doubtful; see the notes after them."], "band_gap_eV": {"HSE06": 0.79, "DD-r²SCAN": 0.7, "HISS": 1.06, "r²SCAN": 0.45}, "level_above_valence_band_eV": {"HSE06": 0.33, "DD-r²SCAN": 0.23, "HISS": 0.54, "r²SCAN": 0.07}, "distance_between_the_minima_u½Å": {"HSE06": 1.16, "DD-r²SCAN": 1.21, "HISS": 1.2, "r²SCAN": 1.03}, "longest_move_of_an_atom_Å": {"HSE06": 0.04, "DD-r²SCAN": 0.05, "HISS": 0.05, "r²SCAN": 0.04}, "states": [{"charge": 2, "net_spin_μB": 0, "structure_in_HSE06": "One S lies on a 4-fold site of Ge, with 3 Ge at 2.49 to 2.50 Å and 1 Sn at 2.65 Å. One Sn lies on a 4-fold site of Ge, with 3 Ge at 2.59 Å and 1 S at 2.65 Å. Those two atoms are 2.65 Å apart.", "relaxation_energy_eV": {"HSE06": 0.04, "DD-r²SCAN": 0.04, "HISS": 0.04, "r²SCAN": 0.03}, "phonon_energy_meV": {"HSE06": 15, "DD-r²SCAN": 14, "HISS": 15, "r²SCAN": 15}, "Huang_Rhys_factor": {"HSE06": 2.4, "DD-r²SCAN": 2.5, "HISS": 2.7, "r²SCAN": 1.8}}, {"charge": 1, "net_spin_μB": 1, "structure_in_HSE06": "One S lies on a 4-fold site of Ge, with 3 Ge at 2.51 Å and 1 Sn at 2.62 Å. One Sn lies on a 4-fold site of Ge, with 3 Ge at 2.59 Å and 1 S at 2.62 Å. Those two atoms are 2.62 Å apart.", "relaxation_energy_eV": {"HSE06": 0.03, "DD-r²SCAN": 0.03, "HISS": 0.04, "r²SCAN": 0.02}, "phonon_energy_meV": {"HSE06": 14, "DD-r²SCAN": 14, "HISS": 15, "r²SCAN": 14}, "Huang_Rhys_factor": {"HSE06": 2.2, "DD-r²SCAN": 2.3, "HISS": 2.5, "r²SCAN": 1.7}}], "electron_capture": {"reaction": "S_Ge–Sn_Ge(+2) + e⁻ → S_Ge–Sn_Ge(+1)", "centre": "attractive", "energy_released_eV": {"HSE06": 0.47, "DD-r²SCAN": 0.47, "HISS": 0.53, "r²SCAN": 0.37}, "barrier_on_the_curves_eV": {"HSE06": "not found, as too few points count", "DD-r²SCAN": "not found, as too few points count", "HISS": "not found, as too few points count", "r²SCAN": "not found, as too few points count"}, "Marcus's_barrier_eV": {"HSE06": 1.41, "DD-r²SCAN": 1.43, "HISS": 1.54, "r²SCAN": 1.21}, "emitted_light_eV": {"HSE06": 0.43, "DD-r²SCAN": 0.44, "HISS": 0.49, "r²SCAN": 0.35}, "its_width_at_0_K_eV": {"HSE06": 0.05, "DD-r²SCAN": 0.05, "HISS": 0.05, "r²SCAN": 0.04}, "absorbed_light_that_frees_the_carrier_eV": {"HSE06": 0.5, "DD-r²SCAN": 0.51, "HISS": 0.57, "r²SCAN": 0.4}, "no_cross_section": "The curves give none."}, "hole_capture": {"reaction": "S_Ge–Sn_Ge(+1) + h⁺ → S_Ge–Sn_Ge(+2)", "centre": "repulsive", "energy_released_eV": {"HSE06": 0.33, "DD-r²SCAN": 0.23, "HISS": 0.54, "r²SCAN": 0.07}, "barrier_on_the_curves_eV": {"HSE06": 0.44, "DD-r²SCAN": 0.2, "HISS": 1.18, "r²SCAN": 0.02}, "Marcus's_barrier_eV": {"HSE06": 0.64, "DD-r²SCAN": 0.29, "HISS": 1.6, "r²SCAN": 0.02}, "emitted_light_eV": {"HSE06": 0.29, "DD-r²SCAN": 0.19, "HISS": 0.5}, "its_width_at_0_K_eV": {"HSE06": 0.06, "DD-r²SCAN": 0.06, "HISS": 0.06}, "absorbed_light_that_frees_the_carrier_eV": {"HSE06": 0.36, "DD-r²SCAN": 0.26, "HISS": 0.57, "r²SCAN": 0.1}, "doubts_on_the_cross_section": "In HSE06 the capture releases over three times its relaxation energy, where one vibration gives far too little, and other routes usually take over.", "direct_multiphonon_cross_section_at_300_K_cm²": {"HSE06": 6.1e-22, "DD-r²SCAN": 3.3e-19, "HISS": "under 1e-24", "r²SCAN": 3.8e-17}, "in_HSE06": {"coupling_eV_per_u½Å": 0.002, "coupling_taken_at": "S_Ge–Sn_Ge(+2)", "Sommerfeld_factor_at_300_K": 0.24, "coefficient_at_300_K_cm³_per_s": 1.1e-14, "cross_section_cm²": {"150 K": 1.2e-24, "450 K": 1.7e-20}, "its_activation_energy_near_300_K_eV": 0.23}}, "agreement_between_methods": {"the_level_lies": {"in the gap's lower half": "HSE06, DD-r²SCAN and r²SCAN", "in the gap's upper half": "HISS"}, "the_electron's_capture_is": {"inverted": "HSE06, DD-r²SCAN, HISS and r²SCAN"}, "the_hole's_capture_is": {"inverted": "HSE06, DD-r²SCAN, HISS and r²SCAN"}, "range_of_λ_among_the_hybrids_as_percent_of_its_mean": 15}, "atoms_in_HSE06": {"orbital_that_takes_the_carrier": "By Löwdin's projections at x = 0.5 and one k-point, which can make like atoms differ, it has 13% on Ge3 (mostly p), 13% on Ge2 (mostly p), 9% on Ge1 (mostly p), 9% on S1 (mostly s) and 8% on Sn1 (mostly p), and 21% on the half of the atoms that is furthest from the defect.", "bonds_and_near_distances_that_change_most_Å_from_+2_to_+1": ["S1–Sn1 2.648 → 2.621", "Ge3–S1 2.495 → 2.514", "Ge10–Ge3 2.466 → 2.447", "Ge3–Ge9 2.466 → 2.447", "Ge8–Ge2 2.465 → 2.447", "Ge1–Ge7 2.465 → 2.447"], "columns": "atom | place at x = 0, in Å from the defect's middle | move to x = 1, in Å | moments at x = 0 and 1, in μB", "nearest_atoms": ["S1 | 0.76 0.77 -0.77 | 0.01 0.01 -0.01 | 0.00 0.06", "Sn1 | -0.76 -0.77 0.77 | 0.03 0.03 -0.03 | 0.00 0.06", "Ge1 | -0.77 2.16 -2.16 | -0.03 0.00 0.00 | 0.00 0.11", "Ge2 | 2.16 -0.77 -2.16 | 0.00 -0.03 0.00 | 0.00 0.11", "Ge3 | 2.16 2.16 0.77 | 0.00 0.00 0.03 | 0.00 0.11", "Ge4 | -2.22 -2.22 -0.81 | 0.01 0.01 0.01 | 0.00 0.01", "Ge5 | -2.22 0.81 2.22 | 0.01 -0.01 -0.01 | 0.00 0.01", "Ge6 | 0.81 -2.22 2.22 | -0.01 0.01 -0.01 | 0.00 0.01", "Ge7 | -2.15 0.64 -3.52 | -0.01 0.02 -0.01 | 0.00 0.02", "Ge8 | 0.64 -2.15 -3.52 | 0.02 -0.01 -0.01 | 0.00 0.02", "Ge9 | 3.52 0.64 2.15 | 0.01 0.02 0.01 | 0.00 0.02", "Ge10 | 0.64 3.52 2.15 | 0.02 0.01 0.01 | 0.00 0.02"]}, "curves_in_HSE06": {"columns": "x | Q in u½Å | the cell's energy in eV above its own minimum, of S_Ge–Sn_Ge(+2) | of S_Ge–Sn_Ge(+1). Brackets mark a point that the curve leaves out, as one charge's electrons are changing their state there or before it, and a dash one that wasn't obtained.", "points": ["-8.79 | -10.21 | 2.593 | –", "-6.40 | -7.44 | 1.395 | (1.608)", "-4.16 | -4.83 | 0.596 | (0.787)", "-1.99 | -2.31 | 0.138 | 0.270", "0.00 | 0.00 | 0.000 | 0.031", "0.25 | 0.29 | 0.002 | 0.018", "0.50 | 0.58 | 0.009 | 0.008", "0.75 | 0.87 | 0.020 | 0.002", "1.00 | 1.16 | 0.035 | 0.000", "3.10 | 3.61 | 0.343 | 0.145", "5.25 | 6.10 | 0.990 | 0.612", "7.36 | 8.55 | 1.961 | 1.408", "9.55 | 11.10 | (3.310) | 2.607"]}, "host_crystal": {"primitive_cell_Å": ["0.0000 2.8289 -2.8289", "-2.8285 -2.8288 0.0000", "0.0000 2.8289 2.8289"], "supercell_matrix": [[3, 6, 3], [3, 0, 3], [3, 0, -3]], "nearest_image_Å": 17, "means_over_directions_in_HSE06": {"optical_permittivity": 15.36, "static_permittivity": 15.4}, "masses_of_one_band_and_valley_in_HSE06": {"electron": {"density_of_states": 0.21, "harmonic_mean": 0.12}, "hole": {"density_of_states": 0.39, "harmonic_mean": 0.077}}}, "notes_on_the_results": {"notes_with_values_in_HSE06_unless_they_name_another_method": ["In r²SCAN the carrier's orbital reaches across much of the cell, so its values may depend on the cell's size."]}, "run_times": ["HSE06 relaxation and search for lower electronic states in our DFT code, 3 runs (216 atoms): 32 to 46 s each on one H100.", "HSE06 in our DFT code: both charges' relaxations, the points of both curves, and the searches for lower electronic states (216 atoms): 354 s on one H100.", "HSE06 relaxation of the perfect supercell, and band edges in the primitive cell, in our DFT code (216 atoms): 15 s on one H100.", "HSE06 electron–phonon couplings with the band edges in our DFT code (216 atoms): 256 s on one H100.", "DD-r²SCAN in our DFT code: both charges' relaxations, the points of both curves, and the searches for lower electronic states (216 atoms): 522 s on one H100.", "DD-r²SCAN relaxation of the perfect supercell, and band edges in the primitive cell, in our DFT code (216 atoms): 21 s on one H200.", "HISS in our DFT code: both charges' relaxations, the points of both curves, and the searches for lower electronic states (216 atoms): 459 s on one H100.", "HISS relaxation of the perfect supercell, and band edges in the primitive cell, in our DFT code (216 atoms): 36 s on one H200.", "r²SCAN in our DFT code: both charges' relaxations, the points of both curves, and the searches for lower electronic states (216 atoms): 4,380 s on 32 vCPUs (AMD EPYC 9755).", "r²SCAN relaxation of the perfect supercell, and band edges in the primitive cell, in our DFT code (216 atoms): 46 s on 32 vCPUs (AMD EPYC)."]}